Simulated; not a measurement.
{"material": "amorphous Si₅₂Li₂₃B₁₆La₉ oxide", "nominal_atomic_percent": {"B": 6.32, "La": 3.56, "Li": 9.09, "O": 60.47, "Si": 20.55}, "how_its_cells_were_made": "The learned potential PET-MAD-S 1.6 cooled 6 melts of about 99 atoms (starting temperature 3900 to 4300 K) at 110 to 120 K/ps, with its pressure corrected to DFT's, to 45% of their starting temperature, and then to 300 K in a few ps. VASP, in r²SCAN+rVV10 without spin, then relaxed each glass's atoms and volume at 0 K. Springs kept the hot anions from pairing. So fast a quench leaves more disorder than a real glass has, and the composition may really crystallise or unmix.", "cells": 6, "density": {"method": "The volume that VASP's r²SCAN+rVV10 gave after the learned potential's quench.", "known_error": "It was 4% from the measured density (root mean square) in 45 oxide glasses and dense films.", "g_per_cm3": 2.83}, "thermal_conductivity": {"method": "Calculated by the harmonic theory of Allen and Feldman, in r²SCAN+rVV10 without spin, by our plane-wave PAW DFT code. That relaxed each cell's atoms again at its volume, to 0.003 eV/Å, and found its force constants by perturbation theory, at 500 eV and Γ. They were interpolated to 4×4×4 wavevectors, with the long-ranged forces of the Born charges. A mode's diffusivity sums its couplings to the others by the heat flux, and we gave that sum's delta function a Gaussian's standard deviation of 1.4 to 1.5 meV, which is four spacings of the lower half of the modes. The modes have Bose–Einstein statistics, and the structure is frozen at every temperature. Anharmonicity, the long free paths of sound waves, any electrons' heat and a film's interfaces are left out.", "known_error": "It usually reads low, and it failed its check on films. For about 55 bulk oxide glasses at room temperature, it gave a median 0.8 of the measured value, and 0.65 to 1.1 for eight in ten. About a quarter of those were measured as diffusivities, which we multiplied by our own heat capacities. For 19 oxide and nitride films the median was 0.8 too, but that range was 0.5 to 1.6, and it predicted the changes between one laboratory's films no better than assuming none. In–Zn and In–Ga–Zn oxides read 0.45 to 0.75, and no oxide of Hf or Zr could be checked. Other temperatures are nearly unchecked, and the cold values can be much lower still, as Si₃N₄'s was at 100 K.", "numerical_tests": "In tests on three to fourteen oxide cells each, other k-points, a higher cutoff or HSE06 moved the value at 300 K by under 2%. Twice the atoms moved Al₂O₃'s by 2%, and SiO₂'s by −1 ± 8%. VASP's force constants, with our own sum, agreed within 3% in two cells.", "cautions": ["Some of these results are doubtful; see the notes after them."], "at_300_k_w_per_m_k": 0.764, "its_standard_error_over_the_cells": 0.02, "by_cell_at_300_k_w_per_m_k": {"1": 0.786, "2": 0.734, "3": 0.864, "4": 0.703, "5": 0.729, "6": 0.766}, "thermal_diffusivity_at_300_k_mm2_per_s": 0.379, "by_temperature_w_per_m_k": {"100 K": 0.378, "150 K": 0.526, "200 K": 0.631, "250 K": 0.707, "300 K": 0.764, "400 K": 0.841, "500 K": 0.89, "600 K": 0.922}, "notes_on_the_results": {"cautions": ["In cells 1, 2 and 4, some interpolated modes away from Γ are imaginary, and are left out."]}}, "minimum_thermal_conductivity": {"method": "Cahill and Pohl's formula, for comparison, with the speeds of sound from Voigt's averages of VASP's r²SCAN+rVV10 elastic constants. For those a learned potential proposed how the ions follow a strain.", "known_error": "For about 75 oxides and nitrides, the value at 300 K was a median 1.0 times the measured one, and 0.7 to 1.6 for eight in ten. Such cells' Young's moduli average about a fifth under the measured ones, so the speeds are probably a tenth low.", "longitudinal_and_transverse_speeds_km_per_s": [5.08, 2.78], "at_300_k_w_per_m_k": 0.97, "at_high_temperature_w_per_m_k": 1.1}, "thermodynamics": {"method": "Our harmonic sums over the same r²SCAN+rVV10 modes of our DFT code, at constant volume.", "known_error": "They weren't checked against measurements. They leave out anharmonicity, expansion, the glass transition and the configurational entropy.", "heat_capacity_j_per_g_k": {"100 K": 0.27, "150 K": 0.415, "200 K": 0.534, "250 K": 0.632, "300 K": 0.713, "400 K": 0.834, "500 K": 0.916, "600 K": 0.972}, "vibrational_entropy_at_300_k_j_per_k_and_mole_of_atoms": 15.4, "zero_point_energy_mev_per_atom": 98.8}, "vibrations": {"method": "Our sums over the same harmonic r²SCAN+rVV10 modes and Allen–Feldman diffusivities of our DFT code, with the cells pooled. A participation ratio is 1 where all atoms share a mode's energy equally.", "known_error": "They weren't checked against measurements. In four cells of various glasses, VASP's wavenumbers agreed within about 5 cm⁻¹ (root mean square). So small a cell describes the lowest band poorly, and overstates a localised mode's participation ratio.", "columns": ["per cent of the modes", "their mean diffusivity in mm²/s", "per cent of the conductivity at 300 K", "their mean participation ratio at Γ", "per cent of the infrared intensity at Γ, by the Born charges of every cell"], "by_wavenumber_per_cm": {"0 to 100": [6.9, 0.681, 19.7, 0.25, 0.4], "100 to 200": [13.1, 0.477, 25.5, 0.41, 1.9], "200 to 300": [13.1, 0.383, 19.0, 0.39, 3.5], "300 to 400": [12.3, 0.345, 14.4, 0.4, 4.9], "400 to 500": [11.4, 0.326, 11.0, 0.43, 9.7], "500 to 600": [7.5, 0.219, 4.1, 0.3, 5.3], "600 to 700": [5.6, 0.183, 2.1, 0.26, 3.3], "700 to 800": [5.6, 0.173, 1.6, 0.24, 3.8], "800 to 900": [3.7, 0.081, 0.4, 0.16, 5.5], "900 to 1000": [5.2, 0.115, 0.6, 0.12, 17.0], "1000 to 1100": [7.7, 0.2, 1.1, 0.19, 20.7], "1100 to 1200": [4.0, 0.221, 0.5, 0.12, 8.7], "1200 to 1300": [1.1, 0.137, 0.1, 0.06, 3.1], "1300 to 1400": [1.4, 0.08, 0.0, 0.03, 5.5], "1400 to 1500": [1.3, 0.105, 0.0, 0.03, 5.7], "1500 to 1600": [0.2, 0.151, 0.0, 0.03, 1.2]}}, "dielectric_response": {"method": "Perturbation theory in r²SCAN+rVV10 by our DFT code, on a shifted 2×2×2 mesh, with the ions' part from the harmonic modes at Γ. One soft mode can dominate that part in a cell, so these are medians over every cell.", "known_error": "These weren't themselves checked against measurements. In 356 oxide cells both constants were a median 2% above those of a method in VASP, whose static constant erred by about 25% against measured oxides. That one was 1.6 to 1.8 times too high for five of nine films with much La or Zr, and only 0.4 to 0.6 of the four highest measured constants, those of Nb₂O₅, SrTa₂O₆, LaLuO₃ and a bismuth borate.", "electronic_dielectric_constant": 2.53, "static_dielectric_constant": 6.84, "mean_born_charges_e": {"B": 2.23, "La": 3.86, "Li": 1.07, "O": -1.71, "Si": 3.21}}, "run_times": ["r²SCAN+rVV10 relaxation, perturbation theory with a field and Allen–Feldman sums in our DFT code, 6 runs (96 to 103 atoms): 298 to 528 s each on 16 vCPUs (AMD EPYC)."]}